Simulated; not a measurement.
{"formula": "Y4MnSn8", "space_group": "Pmm2", "property": "relaxed structure and formation energy", "method": {"name": "r²SCAN", "program": "dft", "known_error": "On magnetic metals in our tests, it missed measured formation enthalpies by 0.08 eV per atom and volumes by 2% on average. Its competing phases and elements may have used any of our builds. Put on one zero, their energies agreed within 0.13 meV per atom in nine of ten, but about one magnetic run in fifty ended in another state."}, "notes": ["The values with spin–orbit coupling rest on a further run, with no atom moved and the spins started along c. All the others leave it out.", "The hull is built from a list of measured and predicted phases of these elements, in the same method. Most of those were relaxed by a learned potential and then loosely by DFT, which in a few left the potential's cell as it was.", "In our tests the cohesive energies of 22 transition metals missed by 0.4 eV per atom on average, and a compound carries its elements' errors in proportion.", "The states at the Fermi level are averaged over about 0.1 eV.", "A label such as Y1 counts that element's sites, in the structure's order.", "Our list of phases has no other structure of this formula, so none was compared.", "r²SCAN puts grey tin, the reference for Sn, about 0.1 eV per atom too far below white tin, the metal (against the real difference in Mehl et al., arXiv:2010.07168). So a metal's formation energy can be about 0.1 eV too high for each Sn atom, as our fit to measured intermetallics also finds, with a wide scatter. That changes its energy above the hull only where elemental Sn is a competing phase.", "r²SCAN can give a metal moments that are too large, or that the real one lacks, and can choose the wrong order."], "values": {"formation_energy_eV_per_atom": -0.554, "energy_above_hull_meV_per_atom": 41, "cohesive_energy_eV_per_atom": 4.08, "band_gap_eV": 0.0, "states_at_fermi_level_per_eV_per_atom": 0.36, "unenhanced_sommerfeld_coefficient_mJ_per_K2_per_mol_of_atoms": 0.84, "density_g_per_cm3": 6.75, "volume_Å3_per_atom": 25.73, "magnetic_order": "antiferromagnetic", "kind_of_order_is_decided_in_this_method": true, "net_moment_μB_per_formula_unit": 0.0, "formation_energy_with_spin_orbit_eV_per_atom": -0.555, "band_gap_with_spin_orbit_eV": 0.0, "states_at_fermi_level_with_spin_orbit_per_eV_per_atom": 0.36, "dimensions_of_bonding": 3, "is_polar": true, "nearest_neighbours_Å": {"Mn–Sn": 2.57, "Sn–Sn": 2.93, "Y–Sn": 3.15}, "neighbours": {"Y1 and Y2": "10 Sn at 3.17 to 3.56 Å", "Y3": "10 Sn at 3.15 to 3.34 Å", "Y4": "10 Sn at 3.35 to 3.91 Å and 4 Mn at 3.37 Å", "Mn": "5 Sn (1 at 2.57 and 4 at 2.67 Å) and 4 Y at 3.37 Å", "Sn1": "6 Sn (4 at 3.11 and 2 at 3.67 Å) and 4 Y (2 at 3.30 and 2 at 3.33 Å)", "Sn2": "1 Mn at 2.57 Å, 2 Sn at 2.93 Å and 6 Y (2 at 3.33 and 4 at 3.35 Å)", "Sn3": "6 Sn (2 at 2.93, 2 at 3.67 and 2 at 3.78 Å) and 6 Y (4 at 3.15 and 2 at 3.91 Å)", "Sn4": "2 Mn at 2.67 Å (109° apart), 4 Sn at 3.11 Å and 4 Y (2 at 3.20 and 2 at 3.62 Å)", "Sn5": "2 Sn at 2.95 Å and 6 Y (4 at 3.17 and 2 at 3.56 Å)", "Sn6": "2 Mn at 2.67 Å (113° apart), 4 Sn at 3.11 Å and 4 Y (2 at 3.28 and 2 at 3.54 Å)", "Sn7": "2 Sn at 2.95 Å and 6 Y (4 at 3.21 and 2 at 3.44 Å)", "Sn8": "4 Sn at 3.11 Å and 4 Y (2 at 3.29 and 2 at 3.34 Å)"}, "lowest_mixture_of_other_formulas": [{"formula": "YSn2", "space_group": "Cmcm", "share_of_atoms": 0.692, "formation_energy_eV_per_atom": -0.639, "structure_is_from": "the Materials Project"}, {"formula": "YMnSn2", "space_group": "Pbam", "share_of_atoms": 0.308, "formation_energy_eV_per_atom": -0.497, "structure_is_from": "the Materials Project"}], "energy_above_that_mixture_meV_per_atom": 41}, "structure": {"cell": {"a": 4.443, "b": 4.348, "c": 17.315}, "sites": [["Y", "1a", 0, 0, 0], ["Y", "1b", 0, 0.5, 0.1972], ["Y", "1c", 0.5, 0, 0.4838], ["Y", "1d", 0.5, 0.5, 0.6993], ["Mn", "1a", 0, 0, 0.7749], ["Sn", "1a", 0, 0, 0.3426], ["Sn", "1a", 0, 0, 0.6267], ["Sn", "1b", 0, 0.5, 0.5136], ["Sn", "1b", 0, 0.5, 0.8646], ["Sn", "1c", 0.5, 0, 0.1604], ["Sn", "1c", 0.5, 0, 0.8604], ["Sn", "1d", 0.5, 0.5, 0.0452], ["Sn", "1d", 0.5, 0.5, 0.337]], "relaxed_in": "r²SCAN", "before_relaxation": {"source": "a guess, made by putting other elements into a known structure and scaling its cell", "space_group": "Pmm2", "cell": {"a": 4.435, "b": 4.444, "c": 17.031}, "sites": [["Y", "1a", 0, 0, 0], ["Y", "1b", 0, 0.5, 0.1994], ["Y", "1c", 0.5, 0, 0.4951], ["Y", "1d", 0.5, 0.5, 0.7013], ["Mn", "1a", 0, 0, 0.7881], ["Sn", "1a", 0, 0, 0.3518], ["Sn", "1a", 0, 0, 0.6425], ["Sn", "1b", 0, 0.5, 0.5275], ["Sn", "1b", 0, 0.5, 0.8605], ["Sn", "1c", 0.5, 0, 0.162], ["Sn", "1c", 0.5, 0, 0.8613], ["Sn", "1d", 0.5, 0.5, 0.0407], ["Sn", "1d", 0.5, 0.5, 0.344]]}}, "notes_on_the_results": {"notes": ["DFT reaches this structure both by itself and after a learned potential has taken the relaxation's first steps. No distortion of lower symmetry was looked for, except any that an order of spins or orbitals brings, so the crystal may be unstable against one.", "The formation energy is relative to hcp Y (ferromagnetic in r²SCAN, unlike the real metal; the moments lower that metal by about 40 meV per Y atom), antiferromagnetic δ-Mn (lower in r²SCAN than its usual form) and grey Sn."]}, "run_times": {"relaxation_and_ground_state": ["The learned potential PET-OMat, first guess at the structure, which DFT may not use (13 atoms): 8 s on 4 vCPUs (Intel Xeon).", "r²SCAN single point, 2 runs (13 atoms, 32 k-points, spin-polarised): 25 to 26 s each on 4 vCPUs (AMD EPYC).", "r²SCAN single point, 12 runs (spin-polarised): from 14 s (13 atoms, 160 k-points, light settings) to 59 s (26 atoms, 128 k-points) on 16 vCPUs, summing to 6.8 min.", "r²SCAN relaxation, 3 runs (spin-polarised): from 32 s (13 atoms, 50 k-points, 5 steps) to 93 s (26 atoms, 72 k-points, 6 steps) on 16 vCPUs, summing to 3.0 min.", "r²SCAN relaxation (26 atoms, 72 k-points, spin-polarised, 5 steps): 16 min on 32 vCPUs (AMD EPYC).", "r²SCAN single point (26 atoms, 128 k-points, spin-polarised): 8.9 min on 16 vCPUs (AMD EPYC).", "r²SCAN single point (26 atoms, 128 k-points, spin-polarised): 7.8 min on 32 vCPUs (AMD EPYC).", "r²SCAN single point with band energies (26 atoms, 128 k-points, bands at 100 k-points, spin-polarised): 2.9 min on 16 vCPUs (AMD EPYC).", "r²SCAN single point with density of states (26 atoms, 32 k-points, 256-point k-mesh for the density of states, spin-polarised): 64 s on 16 vCPUs (AMD EPYC).", "r²SCAN+SOC single point with density of states (26 atoms, 32 k-points, 256-point k-mesh for the density of states): 2.6 min on 16 vCPUs (AMD EPYC).", "Together these used 20 vCPU-hours."]}}